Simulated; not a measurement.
{"formula": "Ni3TeO6", "space_group": "P2_1/c", "property": "relaxed structure and formation energy", "method": {"name": "r²SCAN+U (U = 2.4 eV on Ni)", "program": "dft", "known_error": "On oxides and halides with a U in our tests, it missed measured formation enthalpies by 0.03 eV per atom and volumes by 1% on average. Its competing phases and elements may have used any of our builds. Put on one zero, their energies agreed within 0.13 meV per atom in nine of ten, but about one magnetic run in fifty ended in another state."}, "notes": ["A learned potential took the relaxation's first steps, and DFT finished it. No distortion of lower symmetry was looked for, except any that an order of spins or orbitals brings, so the crystal may be unstable against one.", "The values with spin–orbit coupling rest on a further run, with no atom moved and the spins started along c. All the others leave it out.", "The hull is built from a list of measured and predicted phases of these elements, in the same method. Most of those were relaxed by a learned potential and then loosely by DFT, which in a few left the potential's cell as it was.", "The energies of the metals with a U, and of O₂, F₂ and Cl₂, each have a shift that is fitted to measured formation enthalpies.", "A label such as Ni1 counts that element's sites, in the structure's order.", "The formation energy is relative to Ni's fitted energy, trigonal Te and O₂'s fitted energy.", "Its gap is called direct or indirect in the zone of the magnetic cell, which is twice as large as the crystal's primitive cell and folds its bands.", "In our tests on oxides of divalent Mn or Ni, the gap in r²SCAN with a U was mostly too narrow, by up to 1.8 eV.", "r²SCAN+U can choose the wrong magnetic order, or give one to a crystal that really has none."], "values": {"formation_energy_eV_per_atom": -1.197, "energy_above_hull_meV_per_atom": 66, "band_gap_eV": 2.46, "gap_is_direct": true, "least_direct_gap_eV": 2.46, "density_g_per_cm3": 6.42, "volume_Å3_per_atom": 10.34, "magnetic_order": "antiferromagnetic", "kind_of_order_is_decided_in_this_method": true, "net_moment_μB_per_formula_unit": 0.0, "formation_energy_with_spin_orbit_eV_per_atom": -1.19, "band_gap_with_spin_orbit_eV": 2.47, "dimensions_of_bonding": 3, "is_polar": false, "nearest_neighbours_Å": {"Te–O": 1.92, "Ni–O": 1.94}, "neighbours": {"Ni1": "6 O (2 at 1.94, 2 at 2.13 and 2 at 2.28 Å) [NiO₆ octahedron, uneven bonds, angles 77 to 103°]", "Ni2": "6 O at 2.00 to 2.25 Å", "Te": "6 O (2 at 1.92, 2 at 1.93 and 2 at 1.95 Å) [TeO₆ octahedron, angles 85 to 95°]", "O1": "1 Te at 1.92 Å and 3 Ni (1 at 1.94, 1 at 2.00 and 1 at 2.18 Å)", "O2": "1 Te at 1.95 Å and 3 Ni (1 at 2.13, 1 at 2.16 and 1 at 2.25 Å)", "O3": "1 Te at 1.93 Å and 3 Ni (1 at 2.05, 1 at 2.06 and 1 at 2.28 Å)"}, "shortest_distances_of_other_pairs_Å": {"Ni–Ni": 2.85}, "lowest_mixture_of_other_formulas": [{"formula": "NiTeO4", "space_group": "P2_1/c", "share_of_atoms": 0.6, "formation_energy_eV_per_atom": -1.219, "structure_is_from": "the Materials Project"}, {"formula": "NiO", "space_group": "Fm-3m", "share_of_atoms": 0.4, "formation_energy_eV_per_atom": -1.234, "structure_is_from": "the Materials Project"}], "energy_above_that_mixture_meV_per_atom": 28}, "measured": ["Measured on Ni3TeO6 (R3): band gap 2.6 eV (single crystal, optical transmittance).", "Measured on Ni3TeO6 (R3): formation enthalpy -1265 kJ/mol (powder, 298 K, transpiration vapour pressure).", "Measured on Ni3TeO6 (R3): optical gap 2.6 eV (roughly, the onset of strong interband transitions, at 4.2 and 300 K, from optical transmittance, on a single crystal).", "Measured on Ni3TeO6 (R3): volume 10.34 Å³/atom (diffraction).", "Measured on Ni3TeO6 (R3): volume 10.37 Å³/atom (292 K, diffraction)."], "structure": {"cell": {"a": 5.152, "b": 5.235, "c": 9.172, "beta": 123.27}, "sites": [["Ni", "2a", 0, 0, 0], ["Ni", "4e", 0.2041, 0.0472, 0.7068], ["Te", "2d", 0.5, 0, 0.5], ["O", "4e", 0.1437, 0.1783, 0.4648], ["O", "4e", 0.2203, 0.7082, 0.3969], ["O", "4e", 0.4068, 0.0984, 0.2734]], "relaxed_in": "r²SCAN+U (U = 2.4 eV on Ni)", "before_relaxation": {"source": "a calculated one from the Open Quantum Materials Database", "space_group": "P2_1/c", "cell": {"a": 5.142, "b": 5.213, "c": 9.126, "beta": 123.32}, "sites": [["Ni", "2a", 0, 0, 0], ["Ni", "4e", 0.2049, 0.0494, 0.709], ["Te", "2d", 0.5, 0, 0.5], ["O", "4e", 0.1389, 0.179, 0.4617], ["O", "4e", 0.2198, 0.7038, 0.3972], ["O", "4e", 0.4061, 0.0969, 0.2703]]}}, "notes_on_the_results": {"notes": ["Through its 6 O, Ni1 shares faces with 2 Ni, and corners with 6 Ni (Ni–O–Ni 104 to 113°) and 6 Te. Through its 6 O, Ni2 shares a face with 1 Ni, edges with 1 Ni and 2 Te, and corners with 7 Ni (Ni–O–Ni 104 to 132°) and 2 Te. Through its 6 O, Te shares edges with 4 Ni, and corners with 10 Ni.", "The crystal lies 66 meV per atom above another structure of this formula, a measured one (COD 2211031) in space group R3. That structure has a formation energy of −1.263 eV per atom and 10.4 Å³ per atom, and is listed with 10 atoms in its primitive cell. On its own mesh of k-points, that structure's gap is 2.4 eV in r²SCAN+U (a full calculation may find another magnetic order, and a gap that differs by about 1 eV).", "Occupations of the d shells' natural orbitals, out of 1 for each spin, with U = 2.4 eV on Ni: Ni1, majority 1.00 × 3, 0.99 × 2 and minority 1.00 × 2, 0.99, 0.16, 0.11; Ni2, majority 1.00 × 5 and minority 1.00, 0.99 × 2, 0.15, 0.13."]}, "run_times": {"relaxation_and_ground_state": ["The learned potential PET-OMat, first guess at the structure, which DFT may not use (20 atoms): 10 s on 4 vCPUs (AMD EPYC).", "r²SCAN+U single point, 17 runs (20 atoms): from 10 s (36 k-points, light settings) to 67 s (36 k-points, spin-polarised, light settings) on 4 vCPUs, summing to 9.2 min.", "r²SCAN+U single point, 9 runs (spin-polarised): from 8 s (40 atoms, 16 k-points, light settings) to 37 s (40 atoms, 96 k-points) on 16 vCPUs, summing to 3.1 min.", "r²SCAN+U relaxation (20 atoms, 48 k-points, spin-polarised, 5 steps): 14 s on 16 vCPUs (AMD EPYC).", "r²SCAN+U single point with band energies, 3 runs (40 atoms, spin-polarised): from 25 s (16 k-points, bands at 12 k-points) to 55 s (96 k-points, bands at 72 k-points) on 16 vCPUs, summing to 2.0 min.", "r²SCAN+U+SOC single point with band energies (40 atoms, 16 k-points, bands at 12 k-points): 79 s on 16 vCPUs (AMD EPYC).", "Together these used 2.4 vCPU-hours."]}}